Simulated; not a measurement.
{"formula": "SI2O6", "space_group": "C2/c", "property": "point defect", "of": {"defect": "interstitial H"}, "method": {"name": "HSE06 supercell at one k-point, with the atoms held where r²SCAN+rVV10 left them after a search in PBEsol, and corrected for its size", "program": "VASP 6.6.1, with our DFT code for the band gap and the permittivities, and pydefect 0.10.1 for the correction"}, "notes": ["Charges from +1 to −1 were calculated, in a supercell of 54 atoms whose images lie 9.8 Å apart. There, at one mean-value k-point, away from Γ, VASP relaxed twelve defect structures with PBEsol, and then, with r²SCAN+rVV10, the best at each charge that the defect held. A relaxation stops, often at its first step in the second functional, once it is predicted to gain under 4 meV more in the first or 8 meV in the second, and that gain is counted. One that runs out of steps may have up to 50 meV left. The size correction (after Kumagai and Oba) uses a static permittivity of 4 to 47 by axis.", "Only its likeliest places were calculated, so a lower one may have been missed. Only the nearest neighbours are listed, so longer bonds may be left out.", "The remaining notes are on the crystal's structure and ground state.", "The gap in r²SCAN+rVV10 is typically 20 to 30% too narrow, by our tests."], "caution": "Some of these results are doubtful; see the notes after them.", "values": {"host_band_gap_eV": 3.08, "stable_charges": [1, -1], "transition_levels": [{"charges": "+1/-1", "above_valence_band_eV": 1.98, "below_conduction_band_eV": 1.1}]}, "structure": {"cell": {"a": 15.198, "b": 4.681, "c": 9.826, "beta": 125.14}, "sites": [["S", "4e", 0, 0.1852, 0.25], ["I", "8f", 0.1635, 0.2898, 0.7531], ["O", "8f", 0.0215, 0.3615, 0.1471], ["O", "8f", 0.0947, 0.0025, 0.3686], ["O", "8f", 0.2159, 0.4902, 0.1417]], "relaxed_in": "r²SCAN+rVV10", "starting_structure": "a calculated one from the Materials Project"}, "ground_state": {"method": "r²SCAN+rVV10", "program": "our DFT code", "energy_above_hull_meV_per_atom": 0, "magnetic_order": "none"}, "notes_on_the_results": {"notes": ["VASP then ran HSE06 on four of the defect's structures and on the perfect cell, with the atoms held. Those are the states that were stable in r²SCAN or might become so, and the hybrid hasn't tested any other charge. The valence-band top is the perfect cell's highest level, moved by r²SCAN's step from its k-point to the true top, and the gap of 3.1 eV is HSE06's by our DFT code. These values leave out spin–orbit coupling, which narrows the ground state's gap by 0.10 eV.", "As the Fermi level rises through the gap, the defect's charge goes from +1 to −1. (+1/−1) lies 1.98 eV above the valence-band top and 1.10 eV below the conduction-band bottom. It takes more than one electron at once (negative U), and there the charge 0 lies 0.31 eV higher.", "Counting from the valence-band top, the study from r²SCAN+rVV10's energies, in the same gap, has (+1/−1) at 1.92 eV.", "At a charge of +1, it has 1 O at 1.00 Å. At a charge of −1, it has 1 O at 0.99 Å, and one O atom has moved 1.3 Å towards it.", "In r²SCAN+rVV10 the lowest state at a charge of −1 came from the proton's own structure, and lies 0.45 eV below the best from the other starting structures. From +1 to that state the H stays bonded to O, and one I–O bond lengthens from 2.25 to 3.11 Å.", "HSE06 often makes so wide a gap too narrow, by a few tenths of an eV or, in the widest, by over 2 eV, so levels may lie further from one edge or both than is given, and one just inside the true gap may be missed."], "on_the_method": {"known_error": "This sort of defect wasn't checked systematically, but donors' levels deeper than 0.1 eV were 0.3 eV from measured ones on average, and anion vacancies' 0.5 eV."}}, "run_times": {"this_property": ["Our DFT code, r²SCAN single point (18 atoms, 40 k-points): 10 s on 4 vCPUs (AMD EPYC).", "Our DFT code, r²SCAN single point (18 atoms, 135 k-points): 12 s on 16 vCPUs (AMD EPYC).", "Our DFT code, r²SCAN single point with band energies (18 atoms, 40 k-points, bands at 86 k-points): 11 s on 16 vCPUs (AMD EPYC).", "Our DFT code, r²SCAN single point with band energies, 2 runs (18 atoms, 40 k-points): 13 s (bands at 18 k-points) and 17 s (bands at 26 k-points) on 4 vCPUs (AMD EPYC).", "Our DFT code, HSE06 single point with band energies (18 atoms, 45 k-points, bands at 5 k-points): 2.6 min on 16 vCPUs (AMD EPYC).", "Our DFT code, r²SCAN single point with band energies (18 atoms, 81 k-points, bands at 4 k-points): 16 s on 4 vCPUs (AMD EPYC).", "Our DFT code, r²SCAN DFPT Γ-point phonons, permittivity and Born charges with their ground state (18 atoms, 60 k-points, further k-points of its own for the field's response): 72 s on 16 vCPUs (AMD EPYC).", "Our DFT code, r²SCAN DFPT Γ-point phonons with their ground state (18 atoms, 225 k-points): 93 s on 16 vCPUs (AMD EPYC).", "pydefect, finite-size charge corrections, 16 runs: 2 to 4 s each on 4 vCPUs, summing to 50 s.", "Its runs, timed or not, include those on the perfect crystal, and the semilocal search for the defect's structures."]}}